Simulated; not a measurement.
{"formula": "BaNiF4", "space_group": "Cmc2_1", "property": "the electronic and static permittivities, Born charges and optical vibrations at Γ", "method": {"name": "the dielectric response, starting from the crystal as relaxed in r²SCAN+D3", "program": "our DFT code", "run_in": "r²SCAN+D3, with HSE06's ε∞", "as_run": ["Our DFT code calculated the vibrations at Γ and the Born charges in r²SCAN+D3, from the forces and the Berry phases with atoms moved, for the relaxed crystal, in its magnetic order and averaged over that order's domains. Perturbation theory here doesn't take that functional with spin, so the electronic permittivity is HSE06's, on the same structure. In our tests HSE06's electronic permittivity was 5% below the measured one in MnO, and 7 to 25% below PBEsol+U's in four oxides."], "by_quantity": ["birefringence: HSE06, on the structure from r²SCAN+D3, of the electrons alone, at long wavelengths; in size", "electronic permittivity: HSE06, on the structure from r²SCAN+D3", "refractive index: HSE06, on the structure from r²SCAN+D3, of the electrons alone, at long wavelengths"], "in_general": "Perturbation theory gives the electronic permittivity and, except in most magnets, the Born charges. Where it can't take the ground state's functional, another stands in. Harmonic vibrations give the ions' part. Against measurements, r²SCAN's electronic permittivity was typically 5% off (HSE06's 2%), at worst 31% high or 66% low, and the top frequency 3%. Across 120 crystals, r²SCAN's static permittivity was typically 4% off below 20, and 21% above. Our DFT code gives the electrons' response and force constants. A repeat uses VASP. Our own scripts take slopes where runs give only forces or Berry phases, impose symmetry and sum rules, find the modes, and apply Gonze and Lee's formulas."}, "notes": ["Our DFT code calculated the vibrations at Γ and the Born charges in r²SCAN+D3, from the forces and the Berry phases with atoms moved, for the relaxed crystal, in its magnetic order and averaged over that order's domains. Perturbation theory here doesn't take that functional with spin, so the electronic permittivity is HSE06's, on the same structure. In our tests HSE06's electronic permittivity was 5% below the measured one in MnO, and 7 to 25% below PBEsol+U's in four oxides."], "values": {"electronic_permittivity": "2.41 (in HSE06, on the structure from r²SCAN+D3)", "static_permittivity": 9.7, "refractive_index": "1.553 (in HSE06, on the structure from r²SCAN+D3)", "birefringence": "0.04 (in HSE06, on the structure from r²SCAN+D3)", "lowest_optical_vibration_at_Γ_in_cm⁻¹": "55 (in r²SCAN+D3)", "highest_vibration_at_Γ_without_the_longitudinal_shift_in_cm⁻¹": "517 (in r²SCAN+D3)", "highest_vibration_at_Γ_with_the_longitudinal_shift_in_cm⁻¹": 538}, "structure": {"cell": {"a": 4.156, "b": 14.319, "c": 5.761}, "sites": [["Ba", "4a", 0, 0.1434, 0], ["Ni", "4a", 0, 0.4103, 0.0338], ["F", "4a", 0, 0.0818, 0.5349], ["F", "4a", 0, 0.3013, 0.2391], ["F", "4a", 0, 0.329, 0.764], ["F", "4a", 0, 0.4769, 0.3398]], "relaxed_in": "r²SCAN+D3", "starting_structure": "a measured one from the Crystallography Open Database"}, "notes_on_the_results": {"notes": ["Electronic permittivity ε∞, with the ions held: 2.46 along a, 2.34 along b and 2.43 along c, with a mean of 2.41. Well below the gap and above the vibrations, the mean gives a refractive index of 1.553, and the birefringence is 0.040.", "Born charges in e, as means over directions: Ba +2.69 (principal values +2.38, +2.82 and +2.87), Ni +2.09, F1 −1.19 (principal values −1.79, −1.02 and −0.76), F2 −1.23 (principal values −1.41, −1.20 and −1.09), F3 −1.22 (principal values −1.45, −1.21 and −1.00), F4 −1.13 (principal values −1.61, −0.90 and −0.89). For a shift and a field along c they are +2.72, +2.17, −1.00, −1.20, −1.40 and −1.29.", "Static permittivity, with the ions free and the cell held: 7.72 along a, 13.2 along b and 8.09 along c, with a mean of 9.69. Of the 7.28 that the ions add to the mean, 2.50 comes from the vibration at 55 cm⁻¹ (kinetic energy 61% Ba, 28% F and 10% Ni) and 1.09 from that at 233 cm⁻¹ (70% F and 25% Ni). The polar vibrations' mean frequency, weighted by what each adds and taken over inverse squares, is 83 cm⁻¹.", "Optical vibrations at Γ, without the longitudinal shift, run from 55 to 517 cm⁻¹, and number 33. The lowest one's kinetic energy is 61% Ba, 28% F and 10% Ni, and the highest one's 94% F. With the field that a long polar wave brings, the highest frequency in any direction is 538 cm⁻¹, and that vibration's kinetic energy is 82% F and 18% Ni.", "For comparison, the crystal was relaxed again and calculated wholly in PBEsol, with a U of 6.2 eV on Ni, without dispersion forces. Its volume there is 1.4% larger. That gives a mean electronic permittivity of 2.60 and a static one of 11.4, with the lowest vibration at 47 cm⁻¹."]}, "run_times": {"this_calculation": ["Our DFT code, r²SCAN+D3 finite-difference Γ-point phonons with their ground state (24 atoms, 24 k-points, spin-polarised): 88 min on 16 vCPUs (Intel Xeon).", "Our DFT code, r²SCAN+D3 single point with Berry-phase polarisation, 37 runs (24 atoms, 36 k-points, spin-polarised): 64 s to 2.8 min each on 16 vCPUs, summing to 67 min.", "Our DFT code, HSE06 single point (24 atoms, 8 k-points, spin-polarised): 27 s on 16 vCPUs (AMD EPYC).", "Our DFT code, HSE06 DFPT permittivity and Born charges with their ground state (24 atoms, 8 k-points, spin-polarised): 29 min on 16 vCPUs (Intel Xeon).", "Our DFT code, PBEsol+U single point (24 atoms, 24 k-points, spin-polarised): 15 s on 4 vCPUs (AMD EPYC).", "Our DFT code, PBEsol+U single point (24 atoms, 120 k-points, spin-polarised): 26 s on 16 vCPUs (AMD EPYC).", "Our DFT code, PBEsol+U relaxation (24 atoms, 24 k-points, spin-polarised, 6 steps): 14 s on 16 vCPUs (AMD EPYC).", "Our DFT code, PBEsol+U single point with band energies, 2 runs (24 atoms, 120 k-points, spin-polarised): 60 s (bands at 84 k-points) and 63 s (bands at 21 k-points) on 16 vCPUs.", "Our DFT code, PBEsol+U DFPT Γ-point phonons, permittivity and Born charges with their ground state (24 atoms, 24 k-points, spin-polarised): 63 min on 16 vCPUs (Intel Xeon).", "Together these used 67 vCPU-hours."]}}